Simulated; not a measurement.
{"material": "amorphous Co₅₉Fe₃₁B₁₀", "nominal_atomic_percent": {"B": 10.0, "Co": 59.0, "Fe": 31.0}, "how_its_cells_were_made": "The learned potential PET-OMat-S 1.0 cooled 4 melts of about 100 atoms (starting temperature 2700 to 2900 K) at 75 to 80 K/ps, with its pressure corrected to DFT's, to 45% of their starting temperature, and then to 300 K in a few ps. VASP, in r²SCAN at one k-point, with collinear spin from a ferromagnetic start, then relaxed each glass's atoms and volume at 0 K. So fast a quench leaves more disorder than a real glass has, and the composition may really crystallise or unmix.", "cell": "Number 1 of 4. One cell's values scatter about the glass's.", "atoms_in_the_cell": {"B": 10, "Co": 58, "Fe": 31}, "structure": {"method": "A learned potential's quench, relaxed in r²SCAN by VASP.", "cubic_cell_side_angstrom": 10.2, "positions_angstrom": {"B": [[2.75, 7.31, 3.73], [4.64, 3.66, 4.35], [9.12, 0.86, 1.13], [0.62, 9.04, 8.23], [1.18, 4.88, 8.23], [8.56, 7.54, 3.86], [7.36, 7.66, 0.87], [0.37, 4.42, 5.08], [5.48, 5.92, 5.9], [8.76, 0.37, 6.09]], "Co": [[8.56, 6.3, 7.53], [6.15, 8.29, 9.48], [4.19, 0.54, 2.27], [5.98, 6.74, 7.54], [4.34, 6.76, 9.25], [6.79, 7.25, 3.02], [8.05, 1.82, 9.8], [7.85, 1.32, 4.52], [2.18, 1.19, 5.62], [5.55, 4.68, 8.82], [0.32, 0.67, 7.13], [4.03, 9.56, 5.28], [5.36, 1.8, 0.47], [9.97, 6.3, 5.58], [1.95, 3.98, 1.81], [6.2, 2.54, 8.13], [9.82, 4.33, 7.08], [8.49, 3.86, 5.04], [4.19, 1.59, 4.61], [10.08, 2.5, 8.64], [5.97, 10.04, 3.79], [1.83, 1.56, 3.07], [0.42, 5.69, 1.55], [5.93, 2.42, 3.25], [1.47, 5.69, 3.78], [1.71, 7.68, 2.08], [3.93, 2.77, 8.76], [5.54, 4.81, 2.44], [8.07, 9.56, 0.36], [1.91, 7.52, 5.47], [1.65, 3.61, 9.7], [2.06, 1.01, 8.75], [9.24, 7.57, 1.7], [7.23, 6.18, 9.45], [0.22, 3.63, 3.22], [0.71, 1.89, 0.98], [3.68, 6.91, 6.82], [5.57, 7.89, 5.3], [4.04, 4.38, 0.39], [2.2, 10.04, 0.89], [7.87, 3.54, 2.78], [8.54, 0.07, 8.14], [3.19, 5.02, 8.26], [6.17, 2.67, 5.63], [0.27, 9.76, 2.07], [3.88, 3.1, 2.55], [4.78, 8.92, 7.58], [9.9, 5.66, 9.48], [8.19, 4.05, 8.91], [2.68, 8.44, 8.87], [1.89, 5.19, 6.23], [7.27, 8.55, 7.23], [4.46, 8.12, 3.11], [5.52, 6.6, 1.03], [8.26, 2.23, 6.99], [7.6, 6.62, 5.46], [7.92, 5.61, 1.33], [0.23, 7.97, 3.86]], "Fe": [[6.41, 4.85, 4.46], [3.03, 2.05, 0.66], [3.37, 5.92, 2.12], [5.92, 9.27, 1.43], [0.77, 8.09, 0.03], [8.25, 9.47, 2.77], [3.69, 8.25, 0.86], [4.17, 1.12, 7.13], [2.36, 9.52, 3.63], [6.37, 0.32, 8.89], [4.41, 4.04, 6.47], [7.22, 1.31, 1.81], [2.43, 3.49, 4.55], [3.94, 5.74, 4.53], [4.1, 0.06, 9.61], [8.93, 8.04, 9.03], [9.35, 3.65, 0.87], [6.61, 3.75, 0.58], [0.05, 0.17, 9.73], [1.01, 6.95, 7.79], [2.2, 9.36, 6.79], [0.13, 10.13, 4.65], [2.15, 6.06, 10.11], [7.04, 4.57, 6.87], [9.71, 8.5, 6.49], [0.05, 2.28, 5.39], [9.46, 1.62, 2.97], [7.79, 9.02, 5.0], [9.07, 5.61, 3.45], [6.36, 0.37, 6.28], [1.96, 2.96, 7.23]]}}, "density": {"method": "The volume that VASP's r²SCAN gave after the learned potential's quench.", "known_error": "Against 31 measured amorphous metals it was 3% high on average, and its root-mean-square error in a change was 9%.", "g_per_cm3": 8.23}}